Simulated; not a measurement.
{"formula": "ScFeRhIr", "space_group": "F-43m", "property": "relaxed structure and formation energy", "method": {"name": "r²SCAN", "program": "our DFT code", "known_error": "On magnetic metals in our tests, it missed measured formation enthalpies by 0.08 eV per atom and volumes by 2% on average. Its competing phases and elements may have used any of our builds. Put on one zero, their energies agreed within 0.13 meV per atom in nine of ten, but about one magnetic run in fifty ended in another state."}, "notes": ["A learned potential took the relaxation's first steps, and DFT finished it. No distortion of lower symmetry was looked for, except any that an order of spins or orbitals brings, so the crystal may be unstable against one.", "The values with spin–orbit coupling rest on a further run, with no atom moved and the spins started along c. All the others leave it out. In our tests on six compounds, our DFT code and VASP differed by 0.01 eV per atom on average in the coupling's effect on the formation energy.", "The hull is built from a list of measured and predicted phases of these elements, in the same method. Most of those were relaxed by a learned potential and then loosely by DFT, which in a few left the potential's cell as it was.", "In our tests the cohesive energies of 22 transition metals missed by 0.4 eV per atom on average, and a compound carries its elements' errors in proportion.", "The states at the Fermi level are averaged over about 0.1 eV.", "Our list of phases has no other structure of this formula, so none was compared.", "r²SCAN puts the magnetic metals Cr, Fe and Co too low in energy beside many of their compounds, so one that has been made can seem unstable, most of all where that element is among its competing phases. In our tests, the formation energies of CoSb, Co₂P, Zr₂Co, HfCo₂, FeGe, FeSi and Cr₃Si lay about 0.1 to 0.2 eV per atom above measured ones, but those of Pt's alloys with Cr or Fe (CrPt₃, FePt, FePt₃ and Fe₃Pt) lay about as far below.", "The magnetic orders were compared without spin–orbit coupling, which is strong on Rh, and can change which is lowest.", "r²SCAN can give a metal moments that are too large, or that the real one lacks, and can choose the wrong order."], "values": {"formation_energy_eV_per_atom": -0.602, "energy_above_hull_meV_per_atom": 76, "cohesive_energy_eV_per_atom": 5.92, "band_gap_eV": 0.0, "states_at_fermi_level_per_eV_per_atom": 0.36, "unenhanced_sommerfeld_coefficient_mJ_per_K2_per_mol_of_atoms": 0.84, "density_g_per_cm3": 10.98, "volume_Å3_per_atom": 14.97, "magnetic_order": "ferromagnetic", "kind_of_order_is_decided_in_this_method": true, "net_moment_μB_per_formula_unit": 4.7, "formation_energy_with_spin_orbit_eV_per_atom": -0.592, "band_gap_with_spin_orbit_eV": 0.0, "states_at_fermi_level_with_spin_orbit_per_eV_per_atom": 0.37, "dimensions_of_bonding": 3, "is_polar": false, "nearest_neighbours_Å": {"Fe–Rh": 2.69, "Sc–Ir": 2.69}, "neighbours": {"Sc": "4 Ir at 2.69 Å, 4 Rh at 2.69 Å and 6 Fe at 3.10 Å", "Fe": "4 Rh at 2.69 Å, 4 Ir at 2.69 Å and 6 Sc at 3.10 Å", "Rh": "4 Fe at 2.69 Å, 4 Sc at 2.69 Å and 6 Ir at 3.10 Å", "Ir": "4 Sc at 2.69 Å, 4 Fe at 2.69 Å and 6 Rh at 3.10 Å"}, "lowest_mixture_of_other_formulas": [{"formula": "FeRh", "space_group": "Pm-3m", "share_of_atoms": 0.5, "formation_energy_eV_per_atom": -0.235, "structure_is_from": "the Materials Project"}, {"formula": "ScIr", "space_group": "Pm-3m", "share_of_atoms": 0.5, "formation_energy_eV_per_atom": -1.122, "structure_is_from": "the Materials Project"}], "energy_above_that_mixture_meV_per_atom": 76}, "structure": {"cell": {"a": 6.21}, "sites": [["Sc", "4a", 0, 0, 0], ["Fe", "4b", 0.5, 0.5, 0.5], ["Rh", "4c", 0.25, 0.25, 0.25], ["Ir", "4d", 0.75, 0.75, 0.75]], "relaxed_in": "r²SCAN", "before_relaxation": {"source": "a calculated one from the Alexandria database", "space_group": "F-43m", "cell": {"a": 6.243}, "sites": [["Sc", "4a", 0, 0, 0], ["Fe", "4b", 0.5, 0.5, 0.5], ["Rh", "4c", 0.25, 0.25, 0.25], ["Ir", "4d", 0.75, 0.75, 0.75]]}}, "notes_on_the_results": {"notes": ["The formation energy is relative to hcp Sc (ferromagnetic in r²SCAN, unlike the real metal; the moments lower that metal by about 40 meV per Sc atom), ferromagnetic bcc Fe, fcc Rh and fcc Ir."]}, "run_times": {"relaxation_and_ground_state": ["The learned potential PET-OMat, first guess at the structure, which DFT may not use (4 atoms): 8 s on 4 vCPUs (AMD EPYC).", "Our DFT code, r²SCAN single point, 8 runs: from 5 s (4 atoms, 9×9×9 k-mesh, light settings) to 49 s (8 atoms, 720 k-points, spin-polarised) on 4 vCPUs (Intel Xeon), summing to 2.2 min.", "Our DFT code, r²SCAN single point, 2 runs (16 atoms, 256 k-points, spin-polarised, light settings): 19 to 28 s each on 16 vCPUs.", "Our DFT code, r²SCAN relaxation (4 atoms, 9×9×9 k-mesh, spin-polarised, 4 steps): 12 s on 4 vCPUs (Intel Xeon).", "Our DFT code, r²SCAN relaxation, 2 runs (spin-polarised, 5 steps): 13 s (4 atoms, 15×15×15 k-mesh) and 23 s (8 atoms, 288 k-points) on 16 vCPUs (Intel Xeon).", "Our DFT code, r²SCAN single point with band energies (4 atoms, 15×15×15 k-mesh, bands at 132 k-points, spin-polarised): 25 s on 4 vCPUs (Intel Xeon).", "Our DFT code, r²SCAN single point with density of states (4 atoms, 13×13×13 k-mesh, spin-polarised): 18 s on 4 vCPUs (Intel Xeon).", "Our DFT code, r²SCAN+SOC single point with density of states (4 atoms, 13×13×13 k-mesh): 56 s on 16 vCPUs (Intel Xeon).", "Together these used 50 vCPU-minutes."]}}